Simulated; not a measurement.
{"formula": "Y2W2Si2C", "space_group": "C2/m", "property": "Bader charges", "method": {"name": "r²SCAN, with Bader's analysis of the density", "program": "our DFT code", "known_error": "In our tests on over 100 crystals, our DFT code's and VASP's mean charges of an element differed by 0.01 e in the median, and by about 0.3 e at most, in perchlorates, where our DFT code's match a calculation with all the electrons."}, "notes": ["A Bader charge is not an oxidation state: in a salt it's usually smaller, and in an alloy it also counts how the atoms share the space.", "Our own script averages the atoms' charges, and gives any maximum of the density on a bond between two like atoms of a non-metal or metalloid to those atoms.", "Electrons between the atoms, as in an electride, count as an atom's unless the density has a maximum there.", "The values leave out spin–orbit coupling."], "structure": {"cell": {"a": 11.043, "b": 3.838, "c": 7.117, "beta": 125.39}, "sites": [["Y", "4i", 0.4247, 0, 0.7028], ["W", "4i", 0.2074, 0, 0.0833], ["Si", "4i", 0.1321, 0, 0.6632], ["C", "2a", 0, 0, 0]], "relaxed_in": "r²SCAN", "starting_structure": "a calculated one from the Open Quantum Materials Database"}, "values": {"mean_charges_e": {"Y": 1.71, "W": 0.24, "Si": -1.05, "C": -1.81}, "mean_basin_volumes_Å3": {"Y": 14.9, "W": 18.5, "Si": 20.9, "C": 14.5}}, "ground_state": {"method": "r²SCAN", "program": "our DFT code", "energy_above_hull_meV_per_atom": 0, "magnetic_order": "none"}, "run_times": {"this_property": ["Our DFT code, r²SCAN single point with Bader charges (7 atoms, 756 k-points): 11 s on 16 vCPUs (AMD EPYC)."]}}